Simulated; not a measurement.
{"material": "amorphous Mg₂Sc₂O₅ on 4H-SiC", "family": "amorphous insulators on GaN and silicon carbide", "design": {"channel": "4H-SiC", "host": "Mg", "guest": "Sc", "share": 0.5, "nitrogen": 0}, "what": "one periodic stack of amorphous Mg₂Sc₂O₅ and 4H-SiC(0001), with two interfaces", "formula": "Mg24Sc24C120H24O72Si120", "method": "Quenched from the melt with the learned potential PET-MAD, and partly relaxed in r²SCAN with the channel's inner planes held. The barriers use this stack's line-up, HSE06 edges for the channel, and dielectric-dependent PBE0 edges for the vibrating glass. The channel is two mirrored halves, whose backs are capped with hydrogen and face each other across a gap.", "check_against_measurements": {"summary": "Barriers for holes were compared with 18 photoemission values from three groups, mostly of simple oxides on GaN. A change of insulator within one group's values was 0.63 eV off, against 1.03 eV for predicting no change, but among the metal oxides alone it was hardly better than predicting no change. Barriers for electrons failed the same check (1.6 eV off, no better than no change), and oxynitrides, the interface's own dipole and the other properties are unchecked.", "properties": {"barrier for holes": {"bar": "missed, with an error in a change of 0.63 eV, where 0.5 was allowed and predicting no change gives 1.03", "least_change_taken_as_resolved": "0.65 eV"}}, "failed": {"barrier for electrons": "an error in a change of 1.63 eV, against a bar of 0.50 and 1.60 for predicting no change"}}, "known_limit": "Against 12 measured cases on GaN and SiC, ten of this method's conduction edges were within about 0.8 eV, as often high as low. MgO's was about 3 eV too low, and that of an oxide of Al and Ti 1.5 eV too high. So a change in the barrier for electrons between insulators was no better than predicting none.", "caveats": ["By our own rule, a cell is partly crystallised if its cations' strongest Bragg peak is over half a perfect crystal's. Glassy ones have 0.15 to 0.4 of it, and some lie between.", "The hybrid's gaps of these glasses can miss those of real films by about 2 eV either way. Silica's is 9.9 eV against a measured 8.9 (Afanas'ev and Stesmans, 2000), and MgO's barriers on GaN are 2.3 eV for holes and 0.1 for electrons, against a measured 1.2 and 2.8 (Supardan and colleagues, 2019)."], "quench_ps": 13.8, "partly_crystallised": false, "strongest_bragg_peak_of_the_cations": 0.448, "barriers_ev": {"electrons": 0.319, "holes": 2.312}, "r2scan_gap_at_one_k_point_ev": 2.515, "largest_force_left_ev_angstrom": 0.063, "structure_from_learned_potential": {"lattice_angstrom": [[9.228, 5.328, 0.0], [-9.228, 5.328, 0.0], [0.0, 0.0, 45.784]], "sites_fractional": [["Si", 0.0006, 0.5052, 0.599], ["Si", 0.1658, 0.836, 0.5996], ["Si", 0.999, 0.0013, 0.5988], ["Si", 0.1656, 0.3379, 0.5967], ["Si", 0.3318, 0.672, 0.5995], ["Si", 0.334, 0.1707, 0.5973], ["Si", 0.5041, 0.5071, 0.5975], ["Si", 0.6668, 0.8372, 0.5985], ["Si", 0.5012, 0.0045, 0.5988], ["Si", 0.6677, 0.3351, 0.5992], ["Si", 0.8335, 0.6706, 0.5991], ["Si", 0.8336, 0.1709, 0.5985], ["C", 0.1659, 0.6704, 0.5852], ["C", 0.3329, 0.0021, 0.5853], ["C", 0.166, 0.1693, 0.5847], ["C", 0.3347, 0.5053, 0.5848], ["C", 0.4998, 0.8368, 0.5852], ["C", 0.5019, 0.3372, 0.5848], ["C", 0.6694, 0.6722, 0.5846], ["C", 0.8337, 0.0038, 0.585], ["C", 0.6668, 0.1691, 0.5848], ["C", 0.8333, 0.5033, 0.5854], ["C", 0.0006, 0.8353, 0.5852], ["C", 0.9989, 0.3378, 0.5847], ["Si", 0.1664, 0.6674, 0.5438], ["Si", 0.333, 0.9999, 0.5437], ["Si", 0.1663, 0.1668, 0.5434], ["Si", 0.3337, 0.5013, 0.5435], ["Si", 0.4999, 0.8339, 0.5438], ["Si", 0.5006, 0.334, 0.5435], ["Si", 0.6674, 0.6677, 0.5434], ["Si", 0.8332, 0.0005, 0.5437], ["Si", 0.6666, 0.1669, 0.5436], ["Si", 0.8334, 0.5006, 0.5439], ["Si", 0.0001, 0.8333, 0.5438], ["Si", 0.9994, 0.3342, 0.5434], ["C", 0.1667, 0.5, 0.5299], ["C", 0.3333, 0.8333, 0.5299], ["C", 0.1667, 1.0, 0.5299], ["C", 0.3333, 0.3333, 0.5299], ["C", 0.5, 0.6667, 0.5299], ["C", 0.5, 0.1667, 0.5299], ["C", 0.6667, 0.5, 0.5299], ["C", 0.8333, 0.8333, 0.5299], ["C", 0.6667, 1.0, 0.5299], ["C", 0.8333, 0.3333, 0.5299], ["C", 0.0, 0.6667, 0.5299], ["C", 0.0, 0.1667, 0.5299], ["Si", 0.1667, 0.5, 0.4886], ["Si", 0.3333, 0.8333, 0.4886], ["Si", 0.1667, 1.0, 0.4886], ["Si", 0.3333, 0.3333, 0.4886], ["Si", 0.5, 0.6667, 0.4886], ["Si", 0.5, 0.1667, 0.4886], ["Si", 0.6667, 0.5, 0.4886], ["Si", 0.8333, 0.8333, 0.4886], ["Si", 0.6667, 1.0, 0.4886], ["Si", 0.8333, 0.3333, 0.4886], ["Si", 0.0, 0.6667, 0.4886], ["Si", 0.0, 0.1667, 0.4886], ["C", 0.1667, 0.6667, 0.4748], ["C", 0.3333, 0.0, 0.4748], ["C", 0.1667, 0.1667, 0.4748], ["C", 0.3333, 0.5, 0.4748], ["C", 0.5, 0.8333, 0.4748], ["C", 0.5, 0.3333, 0.4748], ["C", 0.6667, 0.6667, 0.4748], ["C", 0.8333, 0.0, 0.4748], ["C", 0.6667, 0.1667, 0.4748], ["C", 0.8333, 0.5, 0.4748], ["C", 0.0, 0.8333, 0.4748], ["C", 0.0, 0.3333, 0.4748], ["Si", 0.1667, 0.6667, 0.4336], ["Si", 0.3333, 0.0, 0.4336], ["Si", 0.1667, 0.1667, 0.4336], ["Si", 0.3333, 0.5, 0.4336], ["Si", 0.5, 0.8333, 0.4336], ["Si", 0.5, 0.3333, 0.4336], ["Si", 0.6667, 0.6667, 0.4336], ["Si", 0.8333, 0.0, 0.4336], ["Si", 0.6667, 0.1667, 0.4336], ["Si", 0.8333, 0.5, 0.4336], ["Si", 0.0, 0.8333, 0.4336], ["Si", 0.0, 0.3333, 0.4336], ["C", 1.0, 0.5, 0.4199], ["C", 0.1667, 0.8333, 0.4199], ["C", 0.0, 0.0, 0.4199], ["C", 0.1667, 0.3333, 0.4199], ["C", 0.3333, 0.6667, 0.4199], ["C", 0.3333, 0.1667, 0.4199], ["C", 0.5, 0.5, 0.4199], ["C", 0.6667, 0.8333, 0.4199], ["C", 0.5, 1.0, 0.4199], ["C", 0.6667, 0.3333, 0.4199], ["C", 0.8333, 0.6667, 0.4199], ["C", 0.8333, 0.1667, 0.4199], ["Si", 1.0, 0.5, 0.3786], ["Si", 0.1667, 0.8333, 0.3786], ["Si", 0.0, 0.0, 0.3786], ["Si", 0.1667, 0.3333, 0.3786], ["Si", 0.3333, 0.6667, 0.3786], ["Si", 0.3333, 0.1667, 0.3786], ["Si", 0.5, 0.5, 0.3786], ["Si", 0.6667, 0.8333, 0.3786], ["Si", 0.5, 1.0, 0.3786], ["Si", 0.6667, 0.3333, 0.3786], ["Si", 0.8333, 0.6667, 0.3786], ["Si", 0.8333, 0.1667, 0.3786], ["C", 0.1667, 0.6667, 0.3648], ["C", 0.3333, 0.0, 0.3648], ["C", 0.1667, 0.1667, 0.3648], ["C", 0.3333, 0.5, 0.3648], ["C", 0.5, 0.8333, 0.3648], ["C", 0.5, 0.3333, 0.3648], ["C", 0.6667, 0.6667, 0.3648], ["C", 0.8333, 0.0, 0.3648], ["C", 0.6667, 0.1667, 0.3648], ["C", 0.8333, 0.5, 0.3648], ["C", 0.0, 0.8333, 0.3648], ["C", 0.0, 0.3333, 0.3648], ["H", 0.1667, 0.6667, 0.3414], ["H", 0.3333, 0.0, 0.3414], ["H", 0.1667, 0.1667, 0.3414], ["H", 0.3333, 0.5, 0.3414], ["H", 0.5, 0.8333, 0.3414], ["H", 0.5, 0.3333, 0.3414], ["H", 0.6667, 0.6667, 0.3414], ["H", 0.8333, 0.0, 0.3414], ["H", 0.6667, 0.1667, 0.3414], ["H", 0.8333, 0.5, 0.3414], ["H", 0.0, 0.8333, 0.3414], ["H", 0.0, 0.3333, 0.3414], ["Si", 0.9979, 0.5033, 0.9993], ["Si", 0.1699, 0.8372, 0.9974], ["Si", 0.0032, 0.0051, 0.0022], ["Si", 0.1678, 0.3341, 0.0008], ["Si", 0.3368, 0.6687, 0.9992], ["Si", 0.3337, 0.1687, 0.0001], ["Si", 0.5021, 0.5018, 0.9995], ["Si", 0.6708, 0.8372, 0.9998], ["Si", 0.5037, 0.0031, 0.9997], ["Si", 0.6688, 0.3364, 0.9991], ["Si", 0.8364, 0.6732, 0.9996], ["Si", 0.8354, 0.1686, 0.9993], ["C", 0.1684, 0.6686, 0.0123], ["C", 0.3357, 0.0026, 0.0131], ["C", 0.1702, 0.1706, 0.0147], ["C", 0.3352, 0.5018, 0.0135], ["C", 0.5022, 0.8352, 0.0129], ["C", 0.5017, 0.335, 0.013], ["C", 0.668, 0.669, 0.0135], ["C", 0.8343, 0.0026, 0.0143], ["C", 0.6692, 0.1702, 0.0135], ["C", 0.8334, 0.5038, 0.013], ["C", 0.0036, 0.8364, 0.0136], ["C", 0.0013, 0.337, 0.0132], ["Si", 0.167, 0.6671, 0.0543], ["Si", 0.3335, 0.0003, 0.0545], ["Si", 0.1676, 0.1675, 0.0555], ["Si", 0.3337, 0.5005, 0.0549], ["Si", 0.5002, 0.8335, 0.0547], ["Si", 0.5004, 0.3335, 0.0547], ["Si", 0.6669, 0.6671, 0.0548], ["Si", 0.8329, 0.0003, 0.0552], ["Si", 0.667, 0.1674, 0.0547], ["Si", 0.8333, 0.5006, 0.0547], ["Si", 0.0008, 0.8335, 0.0548], ["Si", 0.0001, 0.3341, 0.0547], ["C", 0.1667, 0.5, 0.0686], ["C", 0.3333, 0.8333, 0.0686], ["C", 0.1667, 1.0, 0.0686], ["C", 0.3333, 0.3333, 0.0686], ["C", 0.5, 0.6667, 0.0686], ["C", 0.5, 0.1667, 0.0686], ["C", 0.6667, 0.5, 0.0686], ["C", 0.8333, 0.8333, 0.0686], ["C", 0.6667, 1.0, 0.0686], ["C", 0.8333, 0.3333, 0.0686], ["C", 0.0, 0.6667, 0.0686], ["C", 0.0, 0.1667, 0.0686], ["Si", 0.1667, 0.5, 0.11], ["Si", 0.3333, 0.8333, 0.11], ["Si", 0.1667, 1.0, 0.11], ["Si", 0.3333, 0.3333, 0.11], ["Si", 0.5, 0.6667, 0.11], ["Si", 0.5, 0.1667, 0.11], ["Si", 0.6667, 0.5, 0.11], ["Si", 0.8333, 0.8333, 0.11], ["Si", 0.6667, 1.0, 0.11], ["Si", 0.8333, 0.3333, 0.11], ["Si", 0.0, 0.6667, 0.11], ["Si", 0.0, 0.1667, 0.11], ["C", 0.1667, 0.6667, 0.1238], ["C", 0.3333, 0.0, 0.1238], ["C", 0.1667, 0.1667, 0.1238], ["C", 0.3333, 0.5, 0.1238], ["C", 0.5, 0.8333, 0.1238], ["C", 0.5, 0.3333, 0.1238], ["C", 0.6667, 0.6667, 0.1238], ["C", 0.8333, 0.0, 0.1238], ["C", 0.6667, 0.1667, 0.1238], ["C", 0.8333, 0.5, 0.1238], ["C", 0.0, 0.8333, 0.1238], ["C", 0.0, 0.3333, 0.1238], ["Si", 0.1667, 0.6667, 0.165], ["Si", 0.3333, 0.0, 0.165], ["Si", 0.1667, 0.1667, 0.165], ["Si", 0.3333, 0.5, 0.165], ["Si", 0.5, 0.8333, 0.165], ["Si", 0.5, 0.3333, 0.165], ["Si", 0.6667, 0.6667, 0.165], ["Si", 0.8333, 0.0, 0.165], ["Si", 0.6667, 0.1667, 0.165], ["Si", 0.8333, 0.5, 0.165], ["Si", 0.0, 0.8333, 0.165], ["Si", 0.0, 0.3333, 0.165], ["C", 1.0, 0.5, 0.1786], ["C", 0.1667, 0.8333, 0.1786], ["C", 0.0, 0.0, 0.1786], ["C", 0.1667, 0.3333, 0.1786], ["C", 0.3333, 0.6667, 0.1786], ["C", 0.3333, 0.1667, 0.1786], ["C", 0.5, 0.5, 0.1786], ["C", 0.6667, 0.8333, 0.1786], ["C", 0.5, 1.0, 0.1786], ["C", 0.6667, 0.3333, 0.1786], ["C", 0.8333, 0.6667, 0.1786], ["C", 0.8333, 0.1667, 0.1786], ["Si", 1.0, 0.5, 0.22], ["Si", 0.1667, 0.8333, 0.22], ["Si", 0.0, 0.0, 0.22], ["Si", 0.1667, 0.3333, 0.22], ["Si", 0.3333, 0.6667, 0.22], ["Si", 0.3333, 0.1667, 0.22], ["Si", 0.5, 0.5, 0.22], ["Si", 0.6667, 0.8333, 0.22], ["Si", 0.5, 1.0, 0.22], ["Si", 0.6667, 0.3333, 0.22], ["Si", 0.8333, 0.6667, 0.22], ["Si", 0.8333, 0.1667, 0.22], ["C", 0.1667, 0.6667, 0.2338], ["C", 0.3333, 0.0, 0.2338], ["C", 0.1667, 0.1667, 0.2338], ["C", 0.3333, 0.5, 0.2338], ["C", 0.5, 0.8333, 0.2338], ["C", 0.5, 0.3333, 0.2338], ["C", 0.6667, 0.6667, 0.2338], ["C", 0.8333, 0.0, 0.2338], ["C", 0.6667, 0.1667, 0.2338], ["C", 0.8333, 0.5, 0.2338], ["C", 0.0, 0.8333, 0.2338], ["C", 0.0, 0.3333, 0.2338], ["H", 0.1667, 0.6667, 0.2571], ["H", 0.3333, 0.0, 0.2571], ["H", 0.1667, 0.1667, 0.2571], ["H", 0.3333, 0.5, 0.2571], ["H", 0.5, 0.8333, 0.2571], ["H", 0.5, 0.3333, 0.2571], ["H", 0.6667, 0.6667, 0.2571], ["H", 0.8333, 0.0, 0.2571], ["H", 0.6667, 0.1667, 0.2571], ["H", 0.8333, 0.5, 0.2571], ["H", 0.0, 0.8333, 0.2571], ["H", 0.0, 0.3333, 0.2571], ["O", 0.8298, 0.6702, 0.6353], ["O", 0.0034, 0.5099, 0.6353], ["O", 0.182, 0.8472, 0.9624], ["O", 0.6173, 0.9049, 0.7434], ["O", 0.6652, 0.5056, 0.6873], ["O", 0.9941, 0.1687, 0.6827], ["O", 0.948, 0.4504, 0.8541], ["O", 0.8312, 0.1684, 0.9639], ["O", 0.5015, 0.5005, 0.9636], ["Sc", 0.5334, 0.4, 0.8192], ["Mg", 0.8442, 0.5476, 0.9357], ["O", 0.9893, 0.9902, 0.6341], ["Sc", 0.2975, 0.4629, 0.8781], ["O", 0.2965, 0.2865, 0.9079], ["O", 0.8237, 0.8425, 0.6849], ["Mg", 0.1515, 0.1615, 0.9409], ["O", 0.3264, 0.1699, 0.9636], ["Mg", 0.9327, 0.8216, 0.8847], ["Sc", 0.4963, 0.8275, 0.6619], ["O", 0.5097, 0.0087, 0.9639], ["O", 0.3443, 0.8623, 0.6876], ["O", 0.8172, 0.7367, 0.7572], ["Mg", 0.6749, 0.1778, 0.663], ["Sc", 0.4128, 0.7101, 0.8241], ["Mg", 0.9155, 0.6422, 0.7816], ["O", 0.9508, 0.0529, 0.7397], ["O", 0.8365, 0.1755, 0.6345], ["O", 0.0596, 0.3188, 0.8018], ["O", 0.0385, 0.6778, 0.817], ["Mg", 0.7025, 0.3427, 0.7742], ["O", 0.6295, 0.4065, 0.7417], ["Mg", 0.0933, 0.5099, 0.8206], ["O", 0.6343, 0.4129, 0.8557], ["Sc", 0.2, 0.8841, 0.8186], ["Mg", 0.6, 0.7251, 0.7606], ["O", 0.6727, 0.3408, 0.9627], ["O", 0.1645, 0.33, 0.9644], ["O", 0.9751, 0.6659, 0.6872], ["Mg", 0.7752, 0.95, 0.714], ["O", 0.1562, 0.9475, 0.7805], ["O", 0.3939, 0.8933, 0.8133], ["O", 0.1661, 0.3435, 0.6326], ["Mg", 0.1679, 0.6765, 0.6648], ["O", 0.0938, 0.3413, 0.7417], ["O", 0.8073, 0.7276, 0.8501], ["Sc", 0.1156, 0.1765, 0.8221], ["O", 0.1163, 0.4566, 0.9035], ["O", 0.3037, 0.2893, 0.7972], ["O", 0.2533, 0.6214, 0.8556], ["Mg", 0.0026, 0.4521, 0.7201], ["O", 0.5084, 0.512, 0.6333], ["Mg", 0.6392, 0.2957, 0.8874], ["O", 0.4233, 0.5533, 0.7473], ["O", 0.3412, 0.6568, 0.9627], ["Sc", 0.1258, 0.1885, 0.7141], ["O", 0.4597, 0.5333, 0.8449], ["Sc", 0.1569, 0.493, 0.9456], ["Sc", 0.3484, 0.1407, 0.7742], ["Mg", 0.3439, 0.546, 0.7078], ["O", 0.1065, 0.2563, 0.8615], ["O", 0.7476, 0.7661, 0.9065], ["O", 0.6649, 0.8373, 0.6344], ["O", 0.6043, 0.8088, 0.8009], ["Sc", 0.6273, 0.5919, 0.8807], ["Sc", 0.0882, 0.6016, 0.8808], ["Mg", 0.2756, 0.9806, 0.7205], ["O", 0.4267, 0.013, 0.7497], ["O", 0.9926, 0.5058, 0.9627], ["O", 0.2982, 0.1748, 0.7346], ["O", 0.8426, 0.6859, 0.9636], ["Mg", 0.9741, 0.932, 0.767], ["O", 0.1702, 0.002, 0.6877], ["Mg", 0.3468, 0.0083, 0.9442], ["Sc", 0.3358, 0.3509, 0.6518], ["Sc", 0.2578, 0.4336, 0.7733], ["O", 0.3251, 0.3566, 0.6937], ["O", 0.4976, 0.1551, 0.6901], ["O", 0.6697, 0.0068, 0.684], ["Sc", 0.5551, 0.9854, 0.7794], ["O", 0.678, 0.8346, 0.9637], ["Mg", 0.8373, 0.5532, 0.84], ["O", 0.3263, 0.6854, 0.6349], ["Mg", 0.838, 0.0103, 0.657], ["O", 0.9733, 0.6716, 0.9], ["Mg", 0.9506, 0.2943, 0.8788], ["O", 0.1554, 0.5132, 0.6895], ["O", 0.166, 0.8409, 0.6362], ["Mg", 0.1727, 0.128, 0.8814], ["O", 0.036, 0.9967, 0.9099], ["Sc", 0.6795, 0.1733, 0.9399], ["O", 0.6757, 0.3315, 0.6347], ["O", 0.1651, 0.0257, 0.8443], ["Mg", 0.5221, 0.6725, 0.9417], ["Mg", 0.5304, 0.9897, 0.7152], ["O", 0.2709, 0.5959, 0.7956], ["O", 0.4547, 0.5858, 0.9038], ["Mg", 0.6552, 0.6664, 0.6634], ["Sc", 0.494, 0.3243, 0.7104], ["O", 0.7765, 0.2373, 0.9011], ["Sc", 0.9276, 0.1846, 0.7711], ["O", 0.6589, 0.4649, 0.9113], ["O", 0.5016, 0.0119, 0.635], ["O", 0.7361, 0.5062, 0.8015], ["Sc", 0.7996, 0.5918, 0.7242], ["O", 0.9315, 0.0212, 0.801], ["O", 0.5216, 0.2252, 0.7982], ["O", 0.3354, 0.1775, 0.6335], ["O", 0.0072, 0.0195, 0.967], ["O", 0.7429, 0.1798, 0.7739], ["Sc", 0.8612, 0.8627, 0.9411], ["Sc", 0.0134, 0.3428, 0.6629], ["Sc", 0.8216, 0.4981, 0.6618], ["Sc", 0.4774, 0.3393, 0.9339], ["O", 0.9204, 0.5307, 0.7482], ["O", 0.5034, 0.6818, 0.6847], ["Sc", 0.3376, 0.0207, 0.6611], ["Mg", 0.7802, 0.8422, 0.8205], ["O", 0.8499, 0.3506, 0.6852], ["Sc", 0.9938, 0.8484, 0.6661], ["O", 0.4903, 0.1611, 0.9167]]}, "structure_after_r2scan": {"lattice_angstrom": [[9.228, 5.328, 0.0], [-9.228, 5.328, 0.0], [0.0, 0.0, 45.784]], "sites_fractional": [["Si", 0.9984, 0.5015, 0.5994], ["Si", 0.1625, 0.8323, 0.5994], ["Si", 0.9967, 0.9981, 0.599], ["Si", 0.1632, 0.3341, 0.5972], ["Si", 0.3283, 0.6675, 0.5993], ["Si", 0.3311, 0.1676, 0.5965], ["Si", 0.502, 0.5048, 0.5981], ["Si", 0.6647, 0.8336, 0.5984], ["Si", 0.4995, 0.0021, 0.5985], ["Si", 0.6651, 0.3316, 0.5995], ["Si", 0.8314, 0.6674, 0.5993], ["Si", 0.831, 0.1672, 0.599], ["C", 0.1634, 0.6671, 0.5852], ["C", 0.3309, 0.9992, 0.5852], ["C", 0.1633, 0.1664, 0.5845], ["C", 0.3324, 0.5019, 0.5852], ["C", 0.4975, 0.8336, 0.5854], ["C", 0.5001, 0.3354, 0.5851], ["C", 0.6671, 0.669, 0.5848], ["C", 0.8315, 0.0008, 0.5852], ["C", 0.6653, 0.1668, 0.5849], ["C", 0.8313, 0.5002, 0.5857], ["C", 0.9981, 0.8327, 0.5852], ["C", 0.9971, 0.3346, 0.5851], ["Si", 0.1658, 0.6667, 0.5438], ["Si", 0.3327, 0.9993, 0.5436], ["Si", 0.1656, 0.1662, 0.5434], ["Si", 0.3333, 0.5006, 0.5437], ["Si", 0.4996, 0.8334, 0.5438], ["Si", 0.5005, 0.334, 0.5436], ["Si", 0.667, 0.6671, 0.5436], ["Si", 0.8329, 0.0001, 0.5438], ["Si", 0.6665, 0.1666, 0.5437], ["Si", 0.8331, 0.5001, 0.5441], ["Si", 0.9996, 0.8328, 0.5439], ["Si", 0.9992, 0.3336, 0.5436], ["C", 0.1667, 0.5, 0.5299], ["C", 0.3333, 0.8333, 0.5299], ["C", 0.1667, 1.0, 0.5299], ["C", 0.3333, 0.3333, 0.5299], ["C", 0.5, 0.6667, 0.5299], ["C", 0.5, 0.1667, 0.5299], ["C", 0.6667, 0.5, 0.5299], ["C", 0.8333, 0.8333, 0.5299], ["C", 0.6667, 1.0, 0.5299], ["C", 0.8333, 0.3333, 0.5299], ["C", 0.0, 0.6667, 0.5299], ["C", 0.0, 0.1667, 0.5299], ["Si", 0.1667, 0.5, 0.4886], ["Si", 0.3333, 0.8333, 0.4886], ["Si", 0.1667, 1.0, 0.4886], ["Si", 0.3333, 0.3333, 0.4886], ["Si", 0.5, 0.6667, 0.4886], ["Si", 0.5, 0.1667, 0.4886], ["Si", 0.6667, 0.5, 0.4886], ["Si", 0.8333, 0.8333, 0.4886], ["Si", 0.6667, 1.0, 0.4886], ["Si", 0.8333, 0.3333, 0.4886], ["Si", 0.0, 0.6667, 0.4886], ["Si", 0.0, 0.1667, 0.4886], ["C", 0.1667, 0.6667, 0.4748], ["C", 0.3333, 0.0, 0.4748], ["C", 0.1667, 0.1667, 0.4748], ["C", 0.3333, 0.5, 0.4748], ["C", 0.5, 0.8333, 0.4748], ["C", 0.5, 0.3333, 0.4748], ["C", 0.6667, 0.6667, 0.4748], ["C", 0.8333, 0.0, 0.4748], ["C", 0.6667, 0.1667, 0.4748], ["C", 0.8333, 0.5, 0.4748], ["C", 0.0, 0.8333, 0.4748], ["C", 0.0, 0.3333, 0.4748], ["Si", 0.1667, 0.6667, 0.4336], ["Si", 0.3333, 0.0, 0.4336], ["Si", 0.1667, 0.1667, 0.4336], ["Si", 0.3333, 0.5, 0.4336], ["Si", 0.5, 0.8333, 0.4336], ["Si", 0.5, 0.3333, 0.4336], ["Si", 0.6667, 0.6667, 0.4336], ["Si", 0.8333, 0.0, 0.4336], ["Si", 0.6667, 0.1667, 0.4336], ["Si", 0.8333, 0.5, 0.4336], ["Si", 0.0, 0.8333, 0.4336], ["Si", 0.0, 0.3333, 0.4336], ["C", 1.0, 0.5, 0.4199], ["C", 0.1667, 0.8333, 0.4199], ["C", 0.0, 0.0, 0.4199], ["C", 0.1667, 0.3333, 0.4199], ["C", 0.3333, 0.6667, 0.4199], ["C", 0.3333, 0.1667, 0.4199], ["C", 0.5, 0.5, 0.4199], ["C", 0.6667, 0.8333, 0.4199], ["C", 0.5, 1.0, 0.4199], ["C", 0.6667, 0.3333, 0.4199], ["C", 0.8333, 0.6667, 0.4199], ["C", 0.8333, 0.1667, 0.4199], ["Si", 1.0, 0.5, 0.3786], ["Si", 0.1667, 0.8333, 0.3786], ["Si", 0.0, 0.0, 0.3786], ["Si", 0.1667, 0.3333, 0.3786], ["Si", 0.3333, 0.6667, 0.3786], ["Si", 0.3333, 0.1667, 0.3786], ["Si", 0.5, 0.5, 0.3786], ["Si", 0.6667, 0.8333, 0.3786], ["Si", 0.5, 1.0, 0.3786], ["Si", 0.6667, 0.3333, 0.3786], ["Si", 0.8333, 0.6667, 0.3786], ["Si", 0.8333, 0.1667, 0.3786], ["C", 0.1667, 0.6667, 0.3648], ["C", 0.3333, 0.0, 0.3648], ["C", 0.1667, 0.1667, 0.3648], ["C", 0.3333, 0.5, 0.3648], ["C", 0.5, 0.8333, 0.3648], ["C", 0.5, 0.3333, 0.3648], ["C", 0.6667, 0.6667, 0.3648], ["C", 0.8333, 0.0, 0.3648], ["C", 0.6667, 0.1667, 0.3648], ["C", 0.8333, 0.5, 0.3648], ["C", 0.0, 0.8333, 0.3648], ["C", 0.0, 0.3333, 0.3648], ["H", 0.1667, 0.6667, 0.3414], ["H", 0.3333, 0.0, 0.3414], ["H", 0.1667, 0.1667, 0.3414], ["H", 0.3333, 0.5, 0.3414], ["H", 0.5, 0.8333, 0.3414], ["H", 0.5, 0.3333, 0.3414], ["H", 0.6667, 0.6667, 0.3414], ["H", 0.8333, 0.0, 0.3414], ["H", 0.6667, 0.1667, 0.3414], ["H", 0.8333, 0.5, 0.3414], ["H", 0.0, 0.8333, 0.3414], ["H", 0.0, 0.3333, 0.3414], ["Si", 0.9979, 0.4994, 0.9996], ["Si", 0.1692, 0.8336, 0.9979], ["Si", 0.0018, 0.0009, 0.0019], ["Si", 0.1676, 0.3299, 0.001], ["Si", 0.3356, 0.6642, 0.9992], ["Si", 0.334, 0.1648, 0.0005], ["Si", 0.5019, 0.4969, 0.9998], ["Si", 0.6705, 0.8326, 0.9992], ["Si", 0.503, 0.9984, 0.0003], ["Si", 0.6678, 0.3311, 0.9995], ["Si", 0.8363, 0.6685, 0.9995], ["Si", 0.8355, 0.165, 0.9999], ["C", 0.168, 0.6653, 0.0123], ["C", 0.3355, 0.9991, 0.0135], ["C", 0.1693, 0.1664, 0.0146], ["C", 0.3351, 0.4982, 0.0135], ["C", 0.5018, 0.8308, 0.0128], ["C", 0.5015, 0.3313, 0.0134], ["C", 0.6681, 0.6653, 0.0132], ["C", 0.8335, 0.9986, 0.0142], ["C", 0.6687, 0.1661, 0.0138], ["C", 0.8331, 0.4997, 0.013], ["C", 0.0026, 0.8329, 0.0136], ["C", 0.0016, 0.3338, 0.0134], ["Si", 0.167, 0.6665, 0.0543], ["Si", 0.3335, 0.9997, 0.0547], ["Si", 0.1673, 0.1668, 0.0554], ["Si", 0.3336, 0.4998, 0.0548], ["Si", 0.5002, 0.8326, 0.0546], ["Si", 0.5003, 0.3328, 0.0548], ["Si", 0.667, 0.6666, 0.0546], ["Si", 0.8326, 0.9993, 0.0551], ["Si", 0.6668, 0.1666, 0.0549], ["Si", 0.8332, 0.5, 0.0547], ["Si", 0.0005, 0.8329, 0.0547], ["Si", 0.0002, 0.3336, 0.0548], ["C", 0.1667, 0.5, 0.0686], ["C", 0.3333, 0.8333, 0.0686], ["C", 0.1667, 1.0, 0.0686], ["C", 0.3333, 0.3333, 0.0686], ["C", 0.5, 0.6667, 0.0686], ["C", 0.5, 0.1667, 0.0686], ["C", 0.6667, 0.5, 0.0686], ["C", 0.8333, 0.8333, 0.0686], ["C", 0.6667, 1.0, 0.0686], ["C", 0.8333, 0.3333, 0.0686], ["C", 0.0, 0.6667, 0.0686], ["C", 0.0, 0.1667, 0.0686], ["Si", 0.1667, 0.5, 0.11], ["Si", 0.3333, 0.8333, 0.11], ["Si", 0.1667, 1.0, 0.11], ["Si", 0.3333, 0.3333, 0.11], ["Si", 0.5, 0.6667, 0.11], ["Si", 0.5, 0.1667, 0.11], ["Si", 0.6667, 0.5, 0.11], ["Si", 0.8333, 0.8333, 0.11], ["Si", 0.6667, 1.0, 0.11], ["Si", 0.8333, 0.3333, 0.11], ["Si", 0.0, 0.6667, 0.11], ["Si", 0.0, 0.1667, 0.11], ["C", 0.1667, 0.6667, 0.1238], ["C", 0.3333, 0.0, 0.1238], ["C", 0.1667, 0.1667, 0.1238], ["C", 0.3333, 0.5, 0.1238], ["C", 0.5, 0.8333, 0.1238], ["C", 0.5, 0.3333, 0.1238], ["C", 0.6667, 0.6667, 0.1238], ["C", 0.8333, 0.0, 0.1238], ["C", 0.6667, 0.1667, 0.1238], ["C", 0.8333, 0.5, 0.1238], ["C", 0.0, 0.8333, 0.1238], ["C", 0.0, 0.3333, 0.1238], ["Si", 0.1667, 0.6667, 0.165], ["Si", 0.3333, 0.0, 0.165], ["Si", 0.1667, 0.1667, 0.165], ["Si", 0.3333, 0.5, 0.165], ["Si", 0.5, 0.8333, 0.165], ["Si", 0.5, 0.3333, 0.165], ["Si", 0.6667, 0.6667, 0.165], ["Si", 0.8333, 0.0, 0.165], ["Si", 0.6667, 0.1667, 0.165], ["Si", 0.8333, 0.5, 0.165], ["Si", 0.0, 0.8333, 0.165], ["Si", 0.0, 0.3333, 0.165], ["C", 1.0, 0.5, 0.1786], ["C", 0.1667, 0.8333, 0.1786], ["C", 0.0, 0.0, 0.1786], ["C", 0.1667, 0.3333, 0.1786], ["C", 0.3333, 0.6667, 0.1786], ["C", 0.3333, 0.1667, 0.1786], ["C", 0.5, 0.5, 0.1786], ["C", 0.6667, 0.8333, 0.1786], ["C", 0.5, 1.0, 0.1786], ["C", 0.6667, 0.3333, 0.1786], ["C", 0.8333, 0.6667, 0.1786], ["C", 0.8333, 0.1667, 0.1786], ["Si", 1.0, 0.5, 0.22], ["Si", 0.1667, 0.8333, 0.22], ["Si", 0.0, 0.0, 0.22], ["Si", 0.1667, 0.3333, 0.22], ["Si", 0.3333, 0.6667, 0.22], ["Si", 0.3333, 0.1667, 0.22], ["Si", 0.5, 0.5, 0.22], ["Si", 0.6667, 0.8333, 0.22], ["Si", 0.5, 1.0, 0.22], ["Si", 0.6667, 0.3333, 0.22], ["Si", 0.8333, 0.6667, 0.22], ["Si", 0.8333, 0.1667, 0.22], ["C", 0.1667, 0.6667, 0.2338], ["C", 0.3333, 0.0, 0.2338], ["C", 0.1667, 0.1667, 0.2338], ["C", 0.3333, 0.5, 0.2338], ["C", 0.5, 0.8333, 0.2338], ["C", 0.5, 0.3333, 0.2338], ["C", 0.6667, 0.6667, 0.2338], ["C", 0.8333, 0.0, 0.2338], ["C", 0.6667, 0.1667, 0.2338], ["C", 0.8333, 0.5, 0.2338], ["C", 0.0, 0.8333, 0.2338], ["C", 0.0, 0.3333, 0.2338], ["H", 0.1667, 0.6667, 0.2571], ["H", 0.3333, 0.0, 0.2571], ["H", 0.1667, 0.1667, 0.2571], ["H", 0.3333, 0.5, 0.2571], ["H", 0.5, 0.8333, 0.2571], ["H", 0.5, 0.3333, 0.2571], ["H", 0.6667, 0.6667, 0.2571], ["H", 0.8333, 0.0, 0.2571], ["H", 0.6667, 0.1667, 0.2571], ["H", 0.8333, 0.5, 0.2571], ["H", 0.0, 0.8333, 0.2571], ["H", 0.0, 0.3333, 0.2571], ["O", 0.828, 0.6655, 0.6356], ["O", 0.9993, 0.5024, 0.6358], ["O", 0.1801, 0.8424, 0.9629], ["O", 0.6253, 0.8677, 0.7448], ["O", 0.6653, 0.5051, 0.689], ["O", 0.9792, 0.1589, 0.6855], ["O", 0.9529, 0.4135, 0.853], ["O", 0.8329, 0.1645, 0.9646], ["O", 0.5021, 0.491, 0.9639], ["Sc", 0.5426, 0.3644, 0.8188], ["Mg", 0.8554, 0.5431, 0.9354], ["O", 0.987, 0.9874, 0.6344], ["Sc", 0.3059, 0.4378, 0.8787], ["O", 0.3031, 0.2728, 0.9084], ["O", 0.8215, 0.8401, 0.6841], ["Mg", 0.1562, 0.1535, 0.9416], ["O", 0.3296, 0.1647, 0.964], ["Mg", 0.9505, 0.8021, 0.8843], ["Sc", 0.4924, 0.8252, 0.6591], ["O", 0.5078, 0.0005, 0.9644], ["O", 0.339, 0.8548, 0.6862], ["O", 0.8333, 0.7041, 0.7579], ["Mg", 0.6624, 0.1705, 0.6668], ["Sc", 0.4235, 0.6739, 0.8233], ["Mg", 0.9268, 0.6083, 0.7825], ["O", 0.9598, 0.0242, 0.7399], ["O", 0.8325, 0.1688, 0.6351], ["O", 0.0749, 0.284, 0.8022], ["O", 0.051, 0.6463, 0.8179], ["Mg", 0.7152, 0.3119, 0.7731], ["O", 0.6418, 0.3792, 0.7414], ["Mg", 0.1051, 0.4743, 0.8198], ["O", 0.6397, 0.3821, 0.8555], ["Sc", 0.2121, 0.8528, 0.82], ["Mg", 0.6135, 0.6888, 0.7603], ["O", 0.6679, 0.3283, 0.9632], ["O", 0.165, 0.324, 0.9645], ["O", 0.9728, 0.6582, 0.687], ["Mg", 0.7853, 0.9511, 0.714], ["O", 0.1668, 0.923, 0.7835], ["O", 0.4049, 0.8604, 0.8125], ["O", 0.1632, 0.3355, 0.6333], ["Mg", 0.1622, 0.6654, 0.6664], ["O", 0.1034, 0.3121, 0.7423], ["O", 0.8201, 0.697, 0.8499], ["Sc", 0.1259, 0.1405, 0.8231], ["O", 0.1225, 0.4337, 0.9032], ["O", 0.3175, 0.255, 0.7987], ["O", 0.2607, 0.5906, 0.8543], ["Mg", 0.0023, 0.4097, 0.7215], ["O", 0.5049, 0.5104, 0.6343], ["Mg", 0.6427, 0.2721, 0.888], ["O", 0.4378, 0.5103, 0.7451], ["O", 0.3374, 0.6474, 0.9625], ["Sc", 0.1263, 0.1576, 0.7122], ["O", 0.4674, 0.5032, 0.8452], ["Sc", 0.1538, 0.4824, 0.9453], ["Sc", 0.3568, 0.1064, 0.7738], ["Mg", 0.337, 0.5251, 0.7082], ["O", 0.1129, 0.2246, 0.8618], ["O", 0.7639, 0.75, 0.9049], ["O", 0.6611, 0.8315, 0.6345], ["O", 0.6143, 0.7654, 0.801], ["Sc", 0.6383, 0.573, 0.8804], ["Sc", 0.0927, 0.5708, 0.8781], ["Mg", 0.3195, 0.0014, 0.7154], ["O", 0.4317, 0.9774, 0.7477], ["O", 0.9928, 0.4984, 0.9628], ["O", 0.3066, 0.1638, 0.7363], ["O", 0.8439, 0.6778, 0.9634], ["Mg", 0.9874, 0.9018, 0.7664], ["O", 0.1674, 0.9988, 0.6879], ["Mg", 0.3452, 0.0003, 0.9448], ["Sc", 0.3346, 0.3418, 0.6516], ["Sc", 0.2701, 0.3926, 0.7727], ["O", 0.3161, 0.3411, 0.6931], ["O", 0.4776, 0.1605, 0.6877], ["O", 0.6582, 0.9939, 0.6853], ["Sc", 0.5615, 0.9595, 0.7786], ["O", 0.6775, 0.8253, 0.963], ["Mg", 0.843, 0.5189, 0.8401], ["O", 0.3208, 0.6763, 0.6349], ["Mg", 0.8324, 0.003, 0.6571], ["O", 0.9895, 0.6494, 0.8994], ["Mg", 0.9539, 0.2631, 0.8797], ["O", 0.1504, 0.498, 0.6904], ["O", 0.1606, 0.8349, 0.6359], ["Mg", 0.1861, 0.1055, 0.8829], ["O", 0.0461, 0.9785, 0.9109], ["Sc", 0.6787, 0.1598, 0.9408], ["O", 0.6704, 0.3255, 0.6351], ["O", 0.1722, 0.9894, 0.8471], ["Mg", 0.5173, 0.6583, 0.9422], ["Mg", 0.5, 0.885, 0.7161], ["O", 0.2838, 0.5568, 0.7942], ["O", 0.4664, 0.5706, 0.9036], ["Mg", 0.649, 0.6635, 0.666], ["Sc", 0.4938, 0.3311, 0.7127], ["O", 0.7776, 0.2103, 0.9015], ["Sc", 0.9391, 0.1517, 0.7722], ["O", 0.6697, 0.4483, 0.9112], ["O", 0.4981, 0.0066, 0.6348], ["O", 0.7455, 0.4712, 0.8015], ["Sc", 0.8146, 0.561, 0.7246], ["O", 0.9418, 0.9883, 0.8011], ["O", 0.5326, 0.1874, 0.7972], ["O", 0.3291, 0.1709, 0.6326], ["O", 0.0048, 0.0127, 0.9667], ["O", 0.7548, 0.1476, 0.7739], ["Sc", 0.8642, 0.8531, 0.9405], ["Sc", 0.0059, 0.3319, 0.6627], ["Sc", 0.8166, 0.4919, 0.6612], ["Sc", 0.487, 0.3313, 0.9348], ["O", 0.9277, 0.4918, 0.7498], ["O", 0.4933, 0.6909, 0.6885], ["Sc", 0.3314, 0.0158, 0.6585], ["Mg", 0.7924, 0.8063, 0.8195], ["O", 0.8439, 0.3448, 0.686], ["Sc", 0.9893, 0.8401, 0.6658], ["O", 0.4906, 0.1469, 0.917]]}, "definitions": "The barrier for holes is the channel's valence edge less the insulator's, and that for electrons is the insulator's conduction edge less the channel's. By our own rule, the glass's valence edge passes over one filled level for every 20 anions, which in oxides usually puts it 0.2 to 0.7 eV under the highest, and with nitrogen can put it further. Its conduction edge passes over up to as many empty levels that are spread over fewer than ten atoms.", "run_times": ["r²SCAN and HSE06 on the channel's crystal (8 atoms): 8 s on 16 vCPUs (Intel Xeon).", "melt, quench and vibrations of the glass with PET-MAD, 6 runs (117 atoms): 1,901 to 2,045 s each on 4 vCPUs (AMD EPYC).", "r²SCAN relaxation of the glass in the DFT code, 6 runs (117 atoms): 92 to 457 s each on 16 vCPUs (AMD EPYC, Intel Xeon).", "levels of the glass in the DFT code, once with HSE06 and twice with dielectric-dependent PBE0, 6 runs (117 atoms): 309 to 605 s each on 16 vCPUs (AMD EPYC, Intel Xeon).", "melt and quench of the insulator on the channel with PET-MAD, 10 runs (288 atoms): 1,220 to 2,086 s each on 16 vCPUs (AMD EPYC, Intel Xeon).", "r²SCAN relaxation of the stack in the DFT code, 10 runs (384 atoms): 201 to 552 s each on 16 vCPUs (Intel Xeon)."]}